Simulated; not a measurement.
{"formula": "Cs3NaAg2Bi2", "space_group": "Pm", "property": "refractive index and optical absorption", "method": {"name": "r²SCAN+rVV10 by independent particles, moved to HSE06's gap, without excitons, local fields, phonons or spin–orbit coupling", "program": "dft", "known_error": "In our tests on 54 crystals with direct gaps over 1.2 eV, it missed the refractive index measured below the gap by 3% on average, while Abbe numbers were about a quarter too high, and absorption near the edge was often only half the measured."}, "notes": ["If p, d or f levels of Bi form a band edge, spin–orbit coupling mixes them, which can brighten a weak or forbidden transition, though not one that parity forbids.", "The onsets share the error of HSE06's gap. In our tests on 56 compounds of Tl, Pb or Bi, HSE06 without spin–orbit coupling missed the measured gap by 0.5 eV on average, and was usually too wide.", "The remaining notes are on the crystal's structure and ground state.", "With spin–orbit coupling a gap in r²SCAN+rVV10 is usually too narrow, so it needn't be nearer the real one than the gap without."], "caution": "Some of these results are doubtful; see the notes after them.", "values": {"refractive_index_at_long_wavelengths": 2.89, "electronic_permittivity": 8.34, "refractive_index_at_589_nm": 4.21, "refractive_index_at_589_nm_by_polarisation": {"at 29° from a": 3.44, "along b": 4.08, "at 42° from c": 4.97}, "birefringence_at_long_wavelengths": 0.442, "birefringence_at_589_nm": 1.526, "abbe_number": null, "onset_of_direct_absorption_at_1_per_μm_eV": 1.55, "onset_above_band_gap_eV": 0.35, "onset_of_direct_absorption_at_10_per_μm_eV": 1.89, "direct_absorption_at_589_nm_per_μm": 26, "efficiency_of_an_ideal_solar_cell_0.5_μm_thick_by_direct_absorption_percent": 25.0}, "structure": {"cell": {"a": 6.752, "b": 6.307, "c": 7.613, "beta": 103.29}, "sites": [["Cs", "1a", 0, 0, 0], ["Cs", "1a", 0.3778, 0, 0.6807], ["Cs", "1b", 0.126, 0.5, 0.3522], ["Na", "1b", 0.7357, 0.5, 0.6438], ["Ag", "2c", 0.5721, 0.2344, 0.2018], ["Bi", "1a", 0.8252, 0, 0.4727], ["Bi", "1b", 0.3874, 0.5, 0.9246]], "relaxed_in": "r²SCAN+rVV10", "starting_structure": "a calculated one from the Open Quantum Materials Database"}, "ground_state": {"method": "r²SCAN+rVV10", "program": "dft", "energy_above_hull_meV_per_atom": 46, "magnetic_order": "none"}, "notes_on_the_results": {"notes": ["Every transition is moved up by 0.16 eV, which makes the least direct gap 1.27 eV, as in HSE06. The band gap in HSE06 is 1.20 eV, and without phonons nothing is absorbed between the two.", "The transition across r²SCAN+rVV10's least direct gap, at Γ, is weak: its Kane energy 2|p|²/m is 0.34 eV, as a mean over polarisations. The first transition at that point whose mean Kane energy is 1 eV or more lies 0.36 eV higher.", "The polarisations' onsets lie close together: their spread, from where one reaches 1 per μm to where all do, is 0.05 eV.", "Up to 8 eV, the mean ε₂, smoothed by 0.1 eV, has a peak of 14 at 2.5 eV.", "Light of 589 nm lies above the direct gap, so the index there is the real part of a complex one, which we haven't tested and which can change fast with the wavelength. The mean index doesn't rise from 656 nm to 486, where it is 3.94 and 3.32, so it has no Abbe number.", "Sunlight (AM1.5G) offers 39.9 mA/cm² above the band gap of 1.20 eV, of which a film 500 nm thick on a mirror, with no reflection at its front, absorbs 30.2 by direct transitions. With only the radiative loss of a perfect absorber with that gap, a film's efficiency would be 25.0%.", "Spin–orbit coupling, which is left out, narrows the least direct gap by 0.28 eV, and may move the onsets by as much. A solar cell's efficiency could be far from this one.", "The remaining notes are on the crystal's structure and ground state.", "At its size, the gap in r²SCAN+rVV10 is typically 20 to 40% too narrow, by our tests, and can be under half the real one."]}, "run_times": {"this_property": ["HSE06 single point with band energies (8 atoms, 54 k-points, bands at 9 k-points): 48 s on 16 vCPUs (Intel Xeon).", "r²SCAN+rVV10 single point with independent-particle optics (8 atoms, 60 k-points, 30-point k-mesh for the optics, 106 bands, k·p interpolation between the k-points): 83 s on 4 vCPUs (Intel Xeon).", "r²SCAN+rVV10 single point with independent-particle optics (8 atoms, 60 k-points, 1 k-point for the optics, 15 empty bands): 54 s on 4 vCPUs (Intel Xeon).", "Together these used 22 vCPU-minutes."]}}